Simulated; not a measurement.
{"formula": "BaAg2SnTeS3", "space_group": "P1", "property": "Bader charges", "method": {"name": "r²SCAN+rVV10, with Bader's analysis of the density", "program": "our DFT code", "known_error": "In our tests on over 100 crystals, our DFT code's and VASP's mean charges of an element differed by 0.01 e in the median, and by about 0.3 e at most, in perchlorates, where our DFT code's match a calculation with all the electrons."}, "notes": ["Sites are numbered by element in the order of the structure's list, and are given only where an element's atoms differ by 0.05 e or more.", "A Bader charge is not an oxidation state: in a salt it's usually smaller, and in an alloy it also counts how the atoms share the space.", "Our own script averages the atoms' charges, and gives any maximum of the density on a bond between two like atoms of a non-metal or metalloid to those atoms.", "The values leave out spin–orbit coupling.", "The remaining notes are on the crystal's structure and ground state.", "r²SCAN+rVV10 puts Cu's and Ag's filled d levels too high, so such a compound's gap is typically 0.6 to 1.1 eV too narrow, and can close."], "values": {"mean_charges_e": {"Ag": 0.31, "Ba": 1.51, "Sn": 1.4, "Te": -0.6, "S": -0.97}, "charges_of_unlike_sites_e": {"Ag1": 0.35, "Ag2": 0.26, "S1": -0.99, "S2": -0.94, "S3": -0.99}, "mean_basin_volumes_Å3": {"Ag": 21.9, "Ba": 27.3, "Sn": 18.7, "Te": 37.9, "S": 28.8}}, "structure": {"cell": {"a": 6.389, "b": 6.461, "c": 6.669, "alpha": 112.55, "beta": 114.4, "gamma": 99.25}, "sites": [["Ag", "1a", 0, 0, 0], ["Ag", "1a", 0.3959, 0.3337, 0.018], ["Ba", "1a", 0.2113, 0.6538, 0.5408], ["Sn", "1a", 0.661, 0.1116, 0.4729], ["Te", "1a", 0.0372, 0.5102, 0.9189], ["S", "1a", 0.2908, 0.143, 0.4709], ["S", "1a", 0.6545, 0.1035, 0.1055], ["S", "1a", 0.7195, 0.7677, 0.5132]], "relaxed_in": "r²SCAN+rVV10", "starting_structure": "a calculated one from the Open Quantum Materials Database"}, "ground_state": {"method": "r²SCAN+rVV10", "program": "our DFT code", "energy_above_hull_meV_per_atom": 56, "magnetic_order": "none"}, "run_times": {"this_property": ["Our DFT code, r²SCAN+rVV10 single point with Bader charges (8 atoms, 180 k-points): 21 s on 16 vCPUs (AMD EPYC)."]}}